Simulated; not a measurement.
{"formula": "C3H7CdCl2NO2", "space_group": "Pna2_1", "property": "band gap under pressure", "method": {"name": "r²SCAN+rVV10, from cells of slightly less and more volume with the shape and atoms relaxed, at 0 K", "program": "dft", "known_error": "In our tests of r²SCAN on nine mostly stiff crystals without moments, the gap's dE/d ln V was on average 1.0 eV from the measured one and its dE/dP 7 meV per GPa, though a soft crystal's error per GPa can be many times that."}, "notes": ["Its molecules, chains or layers are only weakly bound to one another, so the modulus, and any slope per GPa, is rough.", "The remaining notes are on the crystal's structure and ground state.", "The gap in r²SCAN+rVV10 is typically 20 to 30% too narrow, by our tests."], "caution": "Some of these results are doubtful; see the notes after them.", "values": {"gap_slope_with_pressure_meV_per_GPa": 15.7, "gap_slope_with_log_volume_eV": -0.32, "least_direct_gap_slope_with_log_volume_eV": -0.32, "hydrostatic_bulk_modulus_GPa": 20.7}, "structure": {"cell": {"a": 6.87, "b": 13.218, "c": 7.456}, "sites": [["N", "4a", 0.163, 0.0266, 0], ["H", "4a", 0.0398, 0.4025, 0.0733], ["H", "4a", 0.021, 0.0322, 0.9581], ["H", "4a", 0.0998, 0.3791, 0.8512], ["H", "4a", 0.1681, 0.0474, 0.1328], ["H", "4a", 0.2056, 0.9519, 0.9934], ["H", "4a", 0.231, 0.5667, 0.2488], ["H", "4a", 0.2415, 0.6674, 0.4042], ["Cd", "4a", 0.1759, 0.2257, 0.4244], ["C", "4a", 0.0103, 0.428, 0.9359], ["C", "4a", 0.0794, 0.5365, 0.9207], ["C", "4a", 0.2022, 0.5883, 0.3874], ["O", "4a", 0.0437, 0.3944, 0.4379], ["O", "4a", 0.2394, 0.0533, 0.3958], ["Cl", "4a", 0.0994, 0.8037, 0.6841], ["Cl", "4a", 0.0877, 0.8056, 0.166]], "relaxed_in": "r²SCAN+rVV10", "starting_structure": "a measured one from the Crystallography Open Database"}, "ground_state": {"method": "r²SCAN+rVV10", "program": "dft", "energy_above_hull_meV_per_atom": 87, "band_gap_eV": 4.92, "magnetic_order": "none"}, "notes_on_the_results": {"notes": ["With 2% less and more volume (steps of 0.02 in ln V), and the shape and atoms relaxed, the pressure changes by +0.45 and −0.38 GPa, which is a bulk modulus of 20.7 GPa. Each 1% of volume changes a by 0.21%, b by 0.23% and c by 0.56%.", "The r²SCAN+rVV10 gap changes by +6 meV when squeezed and by −7 meV when stretched, so dE/d ln V is −0.32 eV and dE/dP is 15.7 meV per GPa.", "The gap stays direct, so the least direct gap has nearly the same slope.", "Its elastic constants didn't settle whether the structure is mechanically stable, and these results are for it with its symmetry kept.", "A slope of under 1 eV in the volume is within the method's error, so even its sign is unsure.", "The remaining notes are on the crystal's structure and ground state.", "Its volume ends 5% smaller and its cell's c ends 6% shorter than in the measured structure from which it began. The calculation leaves out thermal and zero-point expansion."]}, "run_times": {"this_property": ["r²SCAN+rVV10 relaxation in a fixed cell, 8 runs (64 atoms, 72 k-points): from 51 s (1 step) to 4.4 min (8 steps) on 16 vCPUs, summing to 20 min.", "r²SCAN+rVV10 single point with band energies, 3 runs (64 atoms, 18 k-points, bands at 33 k-points): 41 to 52 s each on 16 vCPUs (Intel Xeon), summing to 2.4 min.", "Together these used 5.9 vCPU-hours."]}}